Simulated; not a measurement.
{"formula": "V2O5", "space_group": "Pmmn", "property": "relaxed structure and ground state", "method": {"name": "rev-vdW-DF2", "program": "VASP 6.6.1", "in_general": "The crystal is relaxed with density functional theory in VASP, a plane-wave PAW code, using rev-vdW-DF2, a nonlocal van der Waals functional, with spin. DFT starts from a learned potential's guess (PET-MAD or PET-OMat) where that lies near the starting structure, and from the starting structure too where the guess goes far. A few collinear magnetic orders are tried wherever a moment survives, and the relaxation keeps the starting symmetry unless such an order lowers it. All this is at 0 K, for perfectly ordered crystals, without zero-point energy, spin–orbit coupling or a Hubbard U. VASP gives the energies, forces and stresses, and our own optimiser moves the atoms and the cell, with the stress corrected for the finite cutoff."}, "structure": {"origin_choice": 2, "cell": {"a": 3.546, "b": 11.617, "c": 4.35}, "sites": [["V", "4e", 0.25, 0.102, 0.112], ["O", "2a", 0.25, 0.25, 1.0049], ["O", "4e", 0.25, 0.1043, 0.477], ["O", "4e", 0.25, 0.5685, 0.9963]], "relaxed_in": "rev-vdW-DF2", "starting_structure": "a measured one from the Crystallography Open Database", "before_relaxation": {"space_group": "Pmmn", "origin_choice": 2, "cell": {"a": 3.564, "b": 11.512, "c": 4.368}, "sites": [["V", "4e", 0.25, 0.1012, 0.1083], ["O", "2a", 0.25, 0.25, 0.999], ["O", "4e", 0.25, 0.1043, 0.469], ["O", "4e", 0.25, 0.5689, 0.997]]}}, "values": {"volume_Å3_per_atom": 12.8, "density_g_per_cm3": 3.37, "formation_energy_eV_per_atom": -2.403, "band_gap_eV": 1.76, "least_direct_gap_eV": 2.04, "magnetic_order": "none"}, "measured": ["Measured at 292 K: a = 3.564 Å, b = 11.512 Å and c = 4.368 Å (Enjalbert and Galy, Acta Crystallographica C, 1986; COD 2020756). The relaxed volume is the same. In the measured cell, the relaxed fractional coordinates put every atom within 0.04 Å of its measured place."], "notes_on_the_results": {"notes": ["Relaxed V₂O₅: space group Pmmn, 14 atoms in the primitive cell, 12.80 Å³ per atom, 3.37 g/cm³", "Neighbours: V has 5 O (1 at 1.59 and 4 at 1.78 to 2.04 Å) [distorted VO₅ square pyramid]. O1 has 2 V at 1.78 Å (150° apart). O2 has 1 V at 1.59 Å. O3 has 3 V (2 at 1.88 and 1 at 2.04 Å). The shortest V–V distance is 3.12 Å.", "The strongest bonds, judged by their lengths, form layers, and the shortest contact between those is V–O at 2.76 Å. The longer bonds between the layers would make it count as three-dimensional if all were about 0.1 Å shorter, so calling it layered says little about how firmly the layers hold.", "Formation energy: −2.403 eV per atom, from bcc V (space group Im-3m) and O₂ molecules.", "Magnetism: no moments survive from a start with parallel spins.", "Band gap (rev-vdW-DF2): 1.76 eV, indirect, from a point near k = (0.45, 0, 0.5) to Γ. The least direct gap is 2.04 eV, at the zone-boundary point k = (0, 0, 0.5). Here k is in the reciprocal axes of the conventional cell."]}, "run_times": {"this_calculation": ["VASP, rev-vdW-DF2 single point (14 atoms, 24 k-points, spin-polarised, light settings): 70 s on 16 vCPUs (AMD EPYC).", "The learned potential PET-OMat, finite-difference Hessian to precondition DFT's relaxation, 3 runs (14 atoms): 9 to 10 s each on 4 vCPUs (AMD EPYC), summing to 29 s.", "VASP, rev-vdW-DF2 relaxation, 3 runs (14 atoms): from 2.6 min (32 k-points, 3 steps) to 5.5 min (24 k-points, 9 steps) on 16 vCPUs (AMD EPYC), summing to 13 min.", "VASP, rev-vdW-DF2 single point with band energies (14 atoms, 60 k-points, bands at 109 k-points): 4.7 min on 16 vCPUs (AMD EPYC).", "Together these used 5.2 vCPU-hours."]}}